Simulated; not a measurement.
{"series": "HfSSe (S–Hf–Se from the bottom) on one layer, parallel, on a common lattice", "what_changes": "the lower layer", "about": "These values are gathered from the members' own records, and the series may have further members that aren't given here. A pair of members is compared in the methods that have both. The methods disagree on it if two put it in opposite orders, each by more than any stated margin, and it's otherwise too close to tell if one is within that margin. Signs are counted likewise. A percentage is null where the mean size is within the margin. Agreement between methods doesn't show that they're right.", "quantities": [{"quantity": "the size of the change in the potential's step between the two hollow stackings, in mV", "methods_and_checks": ["Plane-wave PAW DFT in VASP, for free-standing layers with static nuclei, each in its method's own structure. Any values in HSE06 or the RPA are instead single points on the r²SCAN+rVV10 structures. Each layer's type of structure is assumed, and it may never have been made in that form. r²SCAN+rVV10's steps are 10% off measured ones in bilayers and 20% in thicker stacks, for BN and dichalcogenides. It puts MoS₂'s above those of WS₂, MoSe₂ and WSe₂, where the one study of all four puts it lowest. Barriers, binding energies and gaps weren't checked against measurements, and the one wall's width that was is 51% too large. "], "members": [{"member": "GaSe", "r²SCAN+rVV10": 29.9, "LDA": 63.4, "HSE06-D3(BJ)": 20.2}, {"member": "HfSSe (S–Hf–Se from the bottom)", "r²SCAN+rVV10": 41.8, "LDA": 64.1, "HSE06-D3(BJ)": 40.6}, {"member": "HfSe₂", "note": "In LDA and rev-vdW-DF2 with spin–orbit coupling a gap is under 0.15 eV, or closed. So small a gap is rough, since the k-mesh and the smearing can move it by a few hundredths of an eV or more. Its own record lists a doubt.", "r²SCAN+rVV10": 48.9, "LDA": 76.5, "HSE06-D3(BJ)": 46.0}, {"member": "HfS₂", "r²SCAN+rVV10": 4.7, "LDA": 7.0, "HSE06-D3(BJ)": 4.1}, {"member": "SnS₂", "r²SCAN+rVV10": 14.9, "LDA": 19.3, "HSE06-D3(BJ)": 6.7}, {"member": "ZrS₂", "r²SCAN+rVV10": 17.9, "LDA": 30.6, "HSE06-D3(BJ)": 15.2}], "agreement": {"margin": 1.0, "all methods": {"on_each_member's_sign": {"agree": 6, "disagree": 0}, "on_each_pair's_order": {"agree": 14, "disagree": 0, "too_close_to_tell": 1}}, "LDA against r²SCAN+rVV10": {"on_each_member's_sign": {"agree": 6, "disagree": 0}, "on_each_pair's_order": {"agree": 14, "disagree": 0, "too_close_to_tell": 1}, "mean_difference": 17.1, "mean_absolute_difference_as_percent_of_the_mean_size": 65.0, "mean_absolute_difference_in_changes_between_members_as_percent_of_their_mean_size": 75.0}, "HSE06-D3(BJ) against r²SCAN+rVV10": {"on_each_member's_sign": {"agree": 6, "disagree": 0}, "on_each_pair's_order": {"agree": 15, "disagree": 0}, "mean_difference": -4.22, "mean_absolute_difference_as_percent_of_the_mean_size": 16.0, "mean_absolute_difference_in_changes_between_members_as_percent_of_their_mean_size": 21.3}}}, {"quantity": "the barrier to sliding out of the lower hollow, in meV per cell"}, {"quantity": "the binding energy, in meV/Å²"}, {"quantity": "the spacing in the lower hollow, in Å", "methods_and_checks": ["Plane-wave PAW DFT in VASP, for free-standing layers with static nuclei, each in its method's own structure. Any values in HSE06 or the RPA are instead single points on the r²SCAN+rVV10 structures. Each layer's type of structure is assumed, and it may never have been made in that form. r²SCAN+rVV10's steps are 10% off measured ones in bilayers and 20% in thicker stacks, for BN and dichalcogenides. It puts MoS₂'s above those of WS₂, MoSe₂ and WSe₂, where the one study of all four puts it lowest. Barriers, binding energies and gaps weren't checked against measurements, and the one wall's width that was is 51% too large. "], "members": [{"member": "GaSe", "r²SCAN+rVV10": 3.177, "LDA": 2.972}, {"member": "HfSSe (Se–Hf–S from the bottom)", "r²SCAN+rVV10": 3.025, "LDA": 2.813}, {"member": "HfSSe (S–Hf–Se from the bottom)", "r²SCAN+rVV10": 3.082, "LDA": 2.837}, {"member": "HfSe₂", "note": "In LDA and rev-vdW-DF2 with spin–orbit coupling a gap is under 0.15 eV, or closed. So small a gap is rough, since the k-mesh and the smearing can move it by a few hundredths of an eV or more. Its own record lists a doubt.", "r²SCAN+rVV10": 3.08, "LDA": 2.84}, {"member": "HfS₂", "r²SCAN+rVV10": 3.027, "LDA": 2.799}, {"member": "SnS₂", "r²SCAN+rVV10": 3.04, "LDA": 2.797}, {"member": "ZrS₂", "r²SCAN+rVV10": 3.018, "LDA": 2.783}], "agreement": {"margin": 0.005, "all methods": {"on_each_member's_sign": {"agree": 7, "disagree": 0}, "on_each_pair's_order": {"agree": 17, "disagree": 2, "too_close_to_tell": 2}}, "LDA against r²SCAN+rVV10": {"on_each_member's_sign": {"agree": 7, "disagree": 0}, "on_each_pair's_order": {"agree": 17, "disagree": 1, "too_close_to_tell": 3}, "mean_difference": -0.23, "mean_absolute_difference_as_percent_of_the_mean_size": 7.5, "mean_absolute_difference_in_changes_between_members_as_percent_of_their_mean_size": 30.1}}}, {"quantity": "the gap in the hollow that is lower in r²SCAN+rVV10, in eV", "methods_and_checks": ["Plane-wave PAW DFT in VASP, for free-standing layers with static nuclei, each in its method's own structure. Any values in HSE06 or the RPA are instead single points on the r²SCAN+rVV10 structures. Each layer's type of structure is assumed, and it may never have been made in that form. r²SCAN+rVV10's steps are 10% off measured ones in bilayers and 20% in thicker stacks, for BN and dichalcogenides. It puts MoS₂'s above those of WS₂, MoSe₂ and WSe₂, where the one study of all four puts it lowest. Barriers, binding energies and gaps weren't checked against measurements, and the one wall's width that was is 51% too large. "], "members": [{"member": "GaSe", "r²SCAN+rVV10": 1.071, "LDA": 0.643, "HSE06": 1.483}, {"member": "HfSSe (Se–Hf–S from the bottom)", "r²SCAN+rVV10": 1.077, "LDA": 0.409, "HSE06": 1.477}, {"member": "HfSSe (S–Hf–Se from the bottom)", "r²SCAN+rVV10": 1.07, "LDA": 0.412, "HSE06": 1.471}, {"member": "HfSe₂", "note": "In LDA and rev-vdW-DF2 with spin–orbit coupling a gap is under 0.15 eV, or closed. So small a gap is rough, since the k-mesh and the smearing can move it by a few hundredths of an eV or more. Its own record lists a doubt.", "r²SCAN+rVV10": 0.797, "LDA": 0.141, "HSE06": 1.147}, {"member": "HfS₂", "r²SCAN+rVV10": 0.947, "LDA": 0.295, "HSE06": 1.352}, {"member": "SnS₂", "r²SCAN+rVV10": 0.868, "LDA": 0.326, "HSE06": 1.294}, {"member": "ZrS₂", "r²SCAN+rVV10": 0.843, "LDA": 0.261, "HSE06": 1.252}]}]}